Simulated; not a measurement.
{"series": "Hf0.5Zr0.5O2 with 2n Ga on cation sites and n anion vacancies, in a cell of 32 formula units, as a (001) film at 0% strain", "what_changes": "the number n", "about": "These values are gathered from the members' own records, and the series may have further members that aren't given here. A pair of members is compared in the methods that have both. The methods disagree on it if two put it in opposite orders, each by more than any stated margin, and it's otherwise too close to tell if one is within that margin. Signs are counted likewise. A percentage is null where the mean size is within the margin. Agreement between methods doesn't show that they're right.", "quantities": [{"quantity": "the monoclinic (P2₁/c) phase's energy over that of the polar phase in the film's named orientation, in meV per formula unit", "methods_and_checks": ["DFT, from structures that the learned potential PET-MAD proposed. Each semilocal functional has its own relaxations, and any other method is a single point on those of r²SCAN+rVV10. A film is a bulk cell, strained from its own composition's stress-free polar phase. This phase takes its lowest orientation on that plane in r²SCAN+rVV10, while the polar one that it's set against isn't turned. The other methods mostly keep that orientation, which needn't be their lowest. The nearest checks against measurements follow, for r²SCAN+rVV10. The tetragonal phase's energy over the monoclinic's at 0 K, against the heats of that change in hot HfO2 and ZrO2: 28% too high on 2 values (mark 30%); the change is 98% off. This missed our marks. Whether the dopants with which one lab found a high remanent polarisation (Y, La, Sr, Ba, Nd, Sm and Er) favour polar over monoclinic HfO2, at 6.25%, more than those with a low one (Al, Ga, In, Mg, Co and Ni): 42 of 42 pairs go the right way. This met our marks. The order within either group wasn't tested. Which way HfO2's phases move with more Y, Sr, Ba, Mg or Ce, against experiment: 5 of 6 go the right way. This met our marks. The wrong one is Mg's."], "members": [{"member": "n = 0 (Hf16Zr16O64)", "r²SCAN+rVV10": -34.3, "r²SCAN": -48.2, "PBEsol": -50.7, "LDA": -39.8, "HSE06": -55.8}, {"member": "n = 1 (Hf15Zr15Ga2O63)", "r²SCAN+rVV10": -25.2, "r²SCAN": -38.1, "PBEsol": -41.8, "LDA": -30.7, "HSE06": -47.3}, {"member": "n = 2 (Hf14Zr14Ga4O62)", "note": "Its own record lists a doubt. In r²SCAN, the monoclinic phase distorted past our own limits for counting it as that phase.", "PBEsol": -40.4, "LDA": -32.9, "HSE06": -44.3}]}, {"quantity": "the tetragonal (P4₂/nmc) phase's energy over that of the polar phase in the film's named orientation, in meV per formula unit", "methods_and_checks": ["DFT, from structures that the learned potential PET-MAD proposed. Each semilocal functional has its own relaxations, and any other method is a single point on those of r²SCAN+rVV10. A film is a bulk cell, strained from its own composition's stress-free polar phase. This phase takes its lowest orientation on that plane in r²SCAN+rVV10, while the polar one that it's set against isn't turned. The other methods mostly keep that orientation, which needn't be their lowest. The nearest checks against measurements follow, for r²SCAN+rVV10. The tetragonal phase's energy over the monoclinic's at 0 K, against the heats of that change in hot HfO2 and ZrO2: 28% too high on 2 values (mark 30%); the change is 98% off. This missed our marks. Whether the dopants with which one lab found a high remanent polarisation (Y, La, Sr, Ba, Nd, Sm and Er) favour polar over monoclinic HfO2, at 6.25%, more than those with a low one (Al, Ga, In, Mg, Co and Ni): 42 of 42 pairs go the right way. This met our marks. The order within either group wasn't tested. Which way HfO2's phases move with more Y, Sr, Ba, Mg or Ce, against experiment: 5 of 6 go the right way. This met our marks. The wrong one is Mg's."], "members": [{"member": "n = 0 (Hf16Zr16O64)", "r²SCAN+rVV10": 58.8, "r²SCAN": 60.0, "PBEsol": 56.3, "LDA": 49.5, "HSE06": 58.5}, {"member": "n = 1 (Hf15Zr15Ga2O63)", "note": "Its own record lists a doubt. The cell that is listed as tetragonal is so only on average. It has distorted with the cell's own period, and only 65% of the Hf and Zr that could have eight bonds keep them. An undistorted tetragonal phase would lie higher.", "r²SCAN+rVV10": 16.3, "r²SCAN": 17.1, "PBEsol": 16.2, "LDA": 9.9, "HSE06": 17.4}, {"member": "n = 2 (Hf14Zr14Ga4O62)", "note": "Its own record lists a doubt. The cell that is listed as tetragonal is so only on average. It has distorted with the cell's own period, and only 48% of the Hf and Zr that could have eight bonds keep them. An undistorted tetragonal phase would lie higher.", "r²SCAN": -16.1, "PBEsol": -19.7, "LDA": -29.9, "HSE06": -16.5}]}, {"quantity": "the best-oriented polar phase's energy over that of the polar phase in the film's named orientation, in meV per formula unit", "methods_and_checks": ["DFT, from structures that the learned potential PET-MAD proposed. Each semilocal functional has its own relaxations, and any other method is a single point on those of r²SCAN+rVV10. A film is a bulk cell, strained from its own composition's stress-free polar phase. This phase takes its lowest orientation on that plane in r²SCAN+rVV10, while the polar one that it's set against isn't turned. The other methods mostly keep that orientation, which needn't be their lowest. The nearest checks against measurements follow, for r²SCAN+rVV10. The tetragonal phase's energy over the monoclinic's at 0 K, against the heats of that change in hot HfO2 and ZrO2: 28% too high on 2 values (mark 30%); the change is 98% off. This missed our marks. Whether the dopants with which one lab found a high remanent polarisation (Y, La, Sr, Ba, Nd, Sm and Er) favour polar over monoclinic HfO2, at 6.25%, more than those with a low one (Al, Ga, In, Mg, Co and Ni): 42 of 42 pairs go the right way. This met our marks. The order within either group wasn't tested. Which way HfO2's phases move with more Y, Sr, Ba, Mg or Ce, against experiment: 5 of 6 go the right way. This met our marks. The wrong one is Mg's."], "members": [{"member": "n = 0 (Hf16Zr16O64)", "r²SCAN+rVV10": 0.0, "r²SCAN": 0.0, "PBEsol": 0.0, "LDA": 0.0, "HSE06": 0.0}, {"member": "n = 1 (Hf15Zr15Ga2O63)", "r²SCAN+rVV10": 0.0, "r²SCAN": 0.0, "PBEsol": 0.0, "LDA": 0.0, "HSE06": 0.0}, {"member": "n = 2 (Hf14Zr14Ga4O62)", "r²SCAN+rVV10": 0.0, "r²SCAN": 0.0, "PBEsol": 0.0, "LDA": 0.0, "HSE06": 0.0}], "agreement": {"margin": 2.0, "all methods": {"on_each_member's_sign": {"agree": 0, "disagree": 0, "too_close_to_tell": 3}, "on_each_pair's_order": {"agree": 0, "disagree": 0, "too_close_to_tell": 3}}, "r²SCAN against r²SCAN+rVV10": {"on_each_member's_sign": {"agree": 0, "disagree": 0, "too_close_to_tell": 3}, "on_each_pair's_order": {"agree": 0, "disagree": 0, "too_close_to_tell": 3}, "mean_difference": 0.0, "mean_absolute_difference_as_percent_of_the_mean_size": null, "mean_absolute_difference_in_changes_between_members_as_percent_of_their_mean_size": null}, "PBEsol against r²SCAN+rVV10": {"on_each_member's_sign": {"agree": 0, "disagree": 0, "too_close_to_tell": 3}, "on_each_pair's_order": {"agree": 0, "disagree": 0, "too_close_to_tell": 3}, "mean_difference": 0.0, "mean_absolute_difference_as_percent_of_the_mean_size": null, "mean_absolute_difference_in_changes_between_members_as_percent_of_their_mean_size": null}, "LDA against r²SCAN+rVV10": {"on_each_member's_sign": {"agree": 0, "disagree": 0, "too_close_to_tell": 3}, "on_each_pair's_order": {"agree": 0, "disagree": 0, "too_close_to_tell": 3}, "mean_difference": 0.0, "mean_absolute_difference_as_percent_of_the_mean_size": null, "mean_absolute_difference_in_changes_between_members_as_percent_of_their_mean_size": null}, "HSE06 against r²SCAN+rVV10": {"on_each_member's_sign": {"agree": 0, "disagree": 0, "too_close_to_tell": 3}, "on_each_pair's_order": {"agree": 0, "disagree": 0, "too_close_to_tell": 3}, "mean_difference": 0.0, "mean_absolute_difference_as_percent_of_the_mean_size": null, "mean_absolute_difference_in_changes_between_members_as_percent_of_their_mean_size": null}}}, {"quantity": "the polar phase's gap, in eV", "methods_and_checks": ["DFT, from structures that the learned potential PET-MAD proposed. Each semilocal functional has its own relaxations, and any other method is a single point on those of r²SCAN+rVV10. A film is a bulk cell, strained from its own composition's stress-free polar phase. The gap counts a defect's level. The nearest checks against measurements follow. The HSE06 gap, against a film of Hf0.5Zr0.5O2: 6% too high on 1 value (mark 10%). This met our marks."], "members": [{"member": "n = 0 (Hf16Zr16O64)", "r²SCAN+rVV10": 4.58, "r²SCAN": 4.58, "PBEsol": 4.03, "LDA": 4.06, "HSE06": 5.72}, {"member": "n = 1 (Hf15Zr15Ga2O63)", "r²SCAN+rVV10": 4.02, "r²SCAN": 4.04, "PBEsol": 3.57, "LDA": 3.59, "HSE06": 5.14}, {"member": "n = 2 (Hf14Zr14Ga4O62)", "r²SCAN+rVV10": 4.3, "r²SCAN": 4.33, "PBEsol": 3.78, "LDA": 3.8, "HSE06": 5.44}], "agreement": {"margin": 0.03, "all methods": {"on_each_member's_sign": {"agree": 3, "disagree": 0}, "on_each_pair's_order": {"agree": 3, "disagree": 0}}, "r²SCAN against r²SCAN+rVV10": {"on_each_member's_sign": {"agree": 3, "disagree": 0}, "on_each_pair's_order": {"agree": 3, "disagree": 0}, "mean_difference": 0.0167, "mean_absolute_difference_as_percent_of_the_mean_size": 0.4, "mean_absolute_difference_in_changes_between_members_as_percent_of_their_mean_size": 5.4}, "PBEsol against r²SCAN+rVV10": {"on_each_member's_sign": {"agree": 3, "disagree": 0}, "on_each_pair's_order": {"agree": 3, "disagree": 0}, "mean_difference": -0.507, "mean_absolute_difference_as_percent_of_the_mean_size": 11.8, "mean_absolute_difference_in_changes_between_members_as_percent_of_their_mean_size": 17.9}, "LDA against r²SCAN+rVV10": {"on_each_member's_sign": {"agree": 3, "disagree": 0}, "on_each_pair's_order": {"agree": 3, "disagree": 0}, "mean_difference": -0.483, "mean_absolute_difference_as_percent_of_the_mean_size": 11.2, "mean_absolute_difference_in_changes_between_members_as_percent_of_their_mean_size": 16.1}, "HSE06 against r²SCAN+rVV10": {"on_each_member's_sign": {"agree": 3, "disagree": 0}, "on_each_pair's_order": {"agree": 3, "disagree": 0}, "mean_difference": 1.13, "mean_absolute_difference_as_percent_of_the_mean_size": 26.4, "mean_absolute_difference_in_changes_between_members_as_percent_of_their_mean_size": 3.6}}}, {"quantity": "the barrier to uniform reversal by the tetragonal structure, in meV per formula unit", "methods_and_checks": ["DFT, from structures that the learned potential PET-MAD proposed. Each semilocal functional has its own relaxations, and any other method is a single point on those of r²SCAN+rVV10. A film is a bulk cell, strained from its own composition's stress-free polar phase. A barrier is its top over the starting state, so it leaves out the larger climb from any lower structure on the way. Barriers have no measured values. The nearest checks against measurements follow, for r²SCAN+rVV10. The steepest slope of a uniform reversal's energy against its polarisation, on the route where it's least, against the coercive fields along c of (111) HfO2 films with Ce, Y or Zr: 7.7 times as large on 5 values (mark 50%). This missed our marks. Films switch by nuclei and moving walls."], "members": [{"member": "n = 0 (Hf16Zr16O64)", "r²SCAN+rVV10": 64.5, "r²SCAN": 63.1, "PBEsol": 61.8, "LDA": 60.5, "HSE06": 61.9}, {"member": "n = 1 (Hf15Zr15Ga2O63)", "r²SCAN+rVV10": 45.4, "r²SCAN": 44.1, "PBEsol": 42.9, "LDA": 45.3, "HSE06": 41.0}, {"member": "n = 2 (Hf14Zr14Ga4O62)", "note": "No value, as the reversed state relaxed to a structure nearer to the tetragonal phase."}], "agreement": {"margin": 2.0, "all methods": {"on_each_member's_sign": {"agree": 2, "disagree": 0}, "on_each_pair's_order": {"agree": 1, "disagree": 0}}, "r²SCAN against r²SCAN+rVV10": {"on_each_member's_sign": {"agree": 2, "disagree": 0}, "on_each_pair's_order": {"agree": 1, "disagree": 0}, "mean_difference": -1.35, "mean_absolute_difference_as_percent_of_the_mean_size": 2.5, "mean_absolute_difference_in_changes_between_members_as_percent_of_their_mean_size": 0.5}, "PBEsol against r²SCAN+rVV10": {"on_each_member's_sign": {"agree": 2, "disagree": 0}, "on_each_pair's_order": {"agree": 1, "disagree": 0}, "mean_difference": -2.6, "mean_absolute_difference_as_percent_of_the_mean_size": 4.7, "mean_absolute_difference_in_changes_between_members_as_percent_of_their_mean_size": 1.0}, "LDA against r²SCAN+rVV10": {"on_each_member's_sign": {"agree": 2, "disagree": 0}, "on_each_pair's_order": {"agree": 1, "disagree": 0}, "mean_difference": -2.05, "mean_absolute_difference_as_percent_of_the_mean_size": 3.7, "mean_absolute_difference_in_changes_between_members_as_percent_of_their_mean_size": 20.4}, "HSE06 against r²SCAN+rVV10": {"on_each_member's_sign": {"agree": 2, "disagree": 0}, "on_each_pair's_order": {"agree": 1, "disagree": 0}, "mean_difference": -3.5, "mean_absolute_difference_as_percent_of_the_mean_size": 6.4, "mean_absolute_difference_in_changes_between_members_as_percent_of_their_mean_size": 9.4}}}, {"quantity": "the barrier to uniform reversal across the cation planes, in meV per formula unit", "methods_and_checks": ["DFT, from structures that the learned potential PET-MAD proposed. Each semilocal functional has its own relaxations, and any other method is a single point on those of r²SCAN+rVV10. A film is a bulk cell, strained from its own composition's stress-free polar phase. A barrier is its top over the starting state, so it leaves out the larger climb from any lower structure on the way. Barriers have no measured values. The nearest checks against measurements follow, for r²SCAN+rVV10. The steepest slope of a uniform reversal's energy against its polarisation, on the route where it's least, against the coercive fields along c of (111) HfO2 films with Ce, Y or Zr: 7.7 times as large on 5 values (mark 50%). This missed our marks. Films switch by nuclei and moving walls."], "members": [{"member": "n = 0 (Hf16Zr16O64)", "r²SCAN+rVV10": 150.5, "r²SCAN": 164.5, "PBEsol": 154.6, "LDA": 150.6, "HSE06": 183.8}, {"member": "n = 1 (Hf15Zr15Ga2O63)", "r²SCAN+rVV10": 143.7, "r²SCAN": 158.2, "PBEsol": 144.0, "LDA": 139.1, "HSE06": 174.1}, {"member": "n = 2 (Hf14Zr14Ga4O62)", "note": "Its own record lists a doubt. On the route across the cation planes, in r²SCAN+rVV10, r²SCAN, PBEsol and LDA, an atom ends on another site than its own, as when it fills a vacancy. That hop is part of the route's energies and of the charge that it moves.", "r²SCAN+rVV10": 147.4, "r²SCAN": 161.1, "PBEsol": 143.9, "LDA": 137.5, "HSE06": 174.3}], "agreement": {"margin": 2.0, "all methods": {"on_each_member's_sign": {"agree": 3, "disagree": 0}, "on_each_pair's_order": {"agree": 2, "disagree": 0, "too_close_to_tell": 1}}, "r²SCAN against r²SCAN+rVV10": {"on_each_member's_sign": {"agree": 3, "disagree": 0}, "on_each_pair's_order": {"agree": 3, "disagree": 0}, "mean_difference": 14.1, "mean_absolute_difference_as_percent_of_the_mean_size": 9.6, "mean_absolute_difference_in_changes_between_members_as_percent_of_their_mean_size": 11.8}, "PBEsol against r²SCAN+rVV10": {"on_each_member's_sign": {"agree": 3, "disagree": 0}, "on_each_pair's_order": {"agree": 2, "disagree": 0, "too_close_to_tell": 1}, "mean_difference": 0.3, "mean_absolute_difference_as_percent_of_the_mean_size": 1.8, "mean_absolute_difference_in_changes_between_members_as_percent_of_their_mean_size": 111.8}, "LDA against r²SCAN+rVV10": {"on_each_member's_sign": {"agree": 3, "disagree": 0}, "on_each_pair's_order": {"agree": 2, "disagree": 0, "too_close_to_tell": 1}, "mean_difference": -4.8, "mean_absolute_difference_as_percent_of_the_mean_size": 3.3, "mean_absolute_difference_in_changes_between_members_as_percent_of_their_mean_size": 147.1}, "HSE06 against r²SCAN+rVV10": {"on_each_member's_sign": {"agree": 3, "disagree": 0}, "on_each_pair's_order": {"agree": 2, "disagree": 0, "too_close_to_tell": 1}, "mean_difference": 30.2, "mean_absolute_difference_as_percent_of_the_mean_size": 20.5, "mean_absolute_difference_in_changes_between_members_as_percent_of_their_mean_size": 94.1}}}, {"quantity": "the barrier on the lowest free path found, in meV per formula unit", "methods_and_checks": ["DFT, from structures that the learned potential PET-MAD proposed. Each semilocal functional has its own relaxations, and any other method is a single point on those of r²SCAN+rVV10. A film is a bulk cell, strained from its own composition's stress-free polar phase. A barrier is its top over the starting state, so it leaves out the larger climb from any lower structure on the way. On a free path the rows of atoms needn't reverse in step, so its barrier depends on the cell's size. The main method is r²SCAN+rVV10. The other methods have only the saddle that is highest in the main one. Barriers have no measured values. The nearest checks against measurements follow, for r²SCAN+rVV10. The steepest slope of a uniform reversal's energy against its polarisation, on the route where it's least, against the coercive fields along c of (111) HfO2 films with Ce, Y or Zr: 7.7 times as large on 5 values (mark 50%). This missed our marks. Films switch by nuclei and moving walls."], "members": [{"member": "n = 0 (Hf16Zr16O64)", "r²SCAN+rVV10": 35.5, "r²SCAN": 36.3, "PBEsol": 32.4, "LDA": 34.7, "HSE06": 38.9}, {"member": "n = 1 (Hf15Zr15Ga2O63)", "r²SCAN+rVV10": 28.9, "r²SCAN": 26.5, "PBEsol": 27.8, "LDA": 29.6, "HSE06": 25.2}, {"member": "n = 2 (Hf14Zr14Ga4O62)", "note": "Not every route had a reversed state to search towards. The free path began as the route across the cation planes. Its own record lists a doubt. On the route across the cation planes, in r²SCAN+rVV10, r²SCAN, PBEsol and LDA, an atom ends on another site than its own, as when it fills a vacancy. That hop is part of the route's energies and of the charge that it moves.", "r²SCAN+rVV10": 67.6, "r²SCAN": 72.7, "PBEsol": 62.2, "LDA": 58.7, "HSE06": 75.8}], "agreement": {"margin": 2.0, "all methods": {"on_each_member's_sign": {"agree": 3, "disagree": 0}, "on_each_pair's_order": {"agree": 3, "disagree": 0}}, "r²SCAN against r²SCAN+rVV10": {"on_each_member's_sign": {"agree": 3, "disagree": 0}, "on_each_pair's_order": {"agree": 3, "disagree": 0}, "mean_difference": 1.17, "mean_absolute_difference_as_percent_of_the_mean_size": 6.3, "mean_absolute_difference_in_changes_between_members_as_percent_of_their_mean_size": 19.4}, "PBEsol against r²SCAN+rVV10": {"on_each_member's_sign": {"agree": 3, "disagree": 0}, "on_each_pair's_order": {"agree": 3, "disagree": 0}, "mean_difference": -3.2, "mean_absolute_difference_as_percent_of_the_mean_size": 7.3, "mean_absolute_difference_in_changes_between_members_as_percent_of_their_mean_size": 11.1}, "LDA against r²SCAN+rVV10": {"on_each_member's_sign": {"agree": 3, "disagree": 0}, "on_each_pair's_order": {"agree": 3, "disagree": 0}, "mean_difference": -3.0, "mean_absolute_difference_as_percent_of_the_mean_size": 7.9, "mean_absolute_difference_in_changes_between_members_as_percent_of_their_mean_size": 24.8}, "HSE06 against r²SCAN+rVV10": {"on_each_member's_sign": {"agree": 3, "disagree": 0}, "on_each_pair's_order": {"agree": 3, "disagree": 0}, "mean_difference": 2.63, "mean_absolute_difference_as_percent_of_the_mean_size": 11.6, "mean_absolute_difference_in_changes_between_members_as_percent_of_their_mean_size": 30.7}}}, {"quantity": "the polarisation that reverses by the tetragonal structure, in μC/cm²", "methods_and_checks": ["DFT, from structures that the learned potential PET-MAD proposed. Each semilocal functional has its own relaxations, and any other method is a single point on those of r²SCAN+rVV10. A film is a bulk cell, strained from its own composition's stress-free polar phase. The nearest checks against measurements follow, for r²SCAN+rVV10. The polarisation by the tetragonal route, against spontaneous ones inferred from Y-doped HfO2 films: 12% off on 3 values (mark 20%). This met our marks. That polarisation, against √3 times the remanent one of (111) HfO2 films with Ce, Y or Zr: 2.1 times as large on 5 values (mark 20%); the changes are 46% off; 2 of 2 go the right way. This missed our marks. A remanent value counts only the part of a film that is polar and switches."], "members": [{"member": "n = 0 (Hf16Zr16O64)", "r²SCAN+rVV10": 53.8, "r²SCAN": 52.0, "PBEsol": 54.5, "LDA": 56.6}, {"member": "n = 1 (Hf15Zr15Ga2O63)", "r²SCAN+rVV10": 45.0, "r²SCAN": 42.7, "PBEsol": 46.0, "LDA": 48.1}, {"member": "n = 2 (Hf14Zr14Ga4O62)", "note": "No value, as the reversed state relaxed to a structure nearer to the tetragonal phase."}], "agreement": {"margin": 0.3, "all methods": {"on_each_member's_sign": {"agree": 2, "disagree": 0}, "on_each_pair's_order": {"agree": 1, "disagree": 0}}, "r²SCAN against r²SCAN+rVV10": {"on_each_member's_sign": {"agree": 2, "disagree": 0}, "on_each_pair's_order": {"agree": 1, "disagree": 0}, "mean_difference": -2.05, "mean_absolute_difference_as_percent_of_the_mean_size": 4.1, "mean_absolute_difference_in_changes_between_members_as_percent_of_their_mean_size": 5.7}, "PBEsol against r²SCAN+rVV10": {"on_each_member's_sign": {"agree": 2, "disagree": 0}, "on_each_pair's_order": {"agree": 1, "disagree": 0}, "mean_difference": 0.85, "mean_absolute_difference_as_percent_of_the_mean_size": 1.7, "mean_absolute_difference_in_changes_between_members_as_percent_of_their_mean_size": 3.4}, "LDA against r²SCAN+rVV10": {"on_each_member's_sign": {"agree": 2, "disagree": 0}, "on_each_pair's_order": {"agree": 1, "disagree": 0}, "mean_difference": 2.95, "mean_absolute_difference_as_percent_of_the_mean_size": 6.0, "mean_absolute_difference_in_changes_between_members_as_percent_of_their_mean_size": 3.4}}}, {"quantity": "the polarisation that reverses across the cation planes, in μC/cm²", "methods_and_checks": ["DFT, from structures that the learned potential PET-MAD proposed. Each semilocal functional has its own relaxations, and any other method is a single point on those of r²SCAN+rVV10. A film is a bulk cell, strained from its own composition's stress-free polar phase. The nearest checks against measurements follow, for r²SCAN+rVV10. The polarisation by the tetragonal route, against spontaneous ones inferred from Y-doped HfO2 films: 12% off on 3 values (mark 20%). This met our marks. That polarisation, against √3 times the remanent one of (111) HfO2 films with Ce, Y or Zr: 2.1 times as large on 5 values (mark 20%); the changes are 46% off; 2 of 2 go the right way. This missed our marks. A remanent value counts only the part of a film that is polar and switches."], "members": [{"member": "n = 0 (Hf16Zr16O64)", "r²SCAN+rVV10": 67.3, "r²SCAN": 68.5, "PBEsol": 66.9, "LDA": 66.8}, {"member": "n = 1 (Hf15Zr15Ga2O63)", "r²SCAN+rVV10": 71.1, "r²SCAN": 72.5, "PBEsol": 70.4, "LDA": 70.4}, {"member": "n = 2 (Hf14Zr14Ga4O62)", "note": "Its own record lists a doubt. On the route across the cation planes, in r²SCAN+rVV10, r²SCAN, PBEsol and LDA, an atom ends on another site than its own, as when it fills a vacancy. That hop is part of the route's energies and of the charge that it moves.", "r²SCAN+rVV10": 76.3, "r²SCAN": 77.5, "PBEsol": 75.6, "LDA": 75.6}], "agreement": {"margin": 0.3, "all methods": {"on_each_member's_sign": {"agree": 3, "disagree": 0}, "on_each_pair's_order": {"agree": 3, "disagree": 0}}, "r²SCAN against r²SCAN+rVV10": {"on_each_member's_sign": {"agree": 3, "disagree": 0}, "on_each_pair's_order": {"agree": 3, "disagree": 0}, "mean_difference": 1.27, "mean_absolute_difference_as_percent_of_the_mean_size": 1.8, "mean_absolute_difference_in_changes_between_members_as_percent_of_their_mean_size": 2.2}, "PBEsol against r²SCAN+rVV10": {"on_each_member's_sign": {"agree": 3, "disagree": 0}, "on_each_pair's_order": {"agree": 3, "disagree": 0}, "mean_difference": -0.6, "mean_absolute_difference_as_percent_of_the_mean_size": 0.8, "mean_absolute_difference_in_changes_between_members_as_percent_of_their_mean_size": 3.3}, "LDA against r²SCAN+rVV10": {"on_each_member's_sign": {"agree": 3, "disagree": 0}, "on_each_pair's_order": {"agree": 3, "disagree": 0}, "mean_difference": -0.633, "mean_absolute_difference_as_percent_of_the_mean_size": 0.9, "mean_absolute_difference_in_changes_between_members_as_percent_of_their_mean_size": 2.2}}}]}